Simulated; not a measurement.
{"formula": "Ca17Mg11Al", "space_group": "Cm", "property": "magnetic ground state among collinear orders", "method": {"name": "r²SCAN", "program": "dft", "known_error": "On metals with no moment on V to Ni or in an f shell in our tests, it told rightly whether a magnet has a net moment or is an antiferromagnet in 4 of 7, gave moments to 7 of 18 that have no magnetic order, and made weak magnets' moments several times too large. Its competing phases and elements may have used any of our builds. Put on one zero, their energies agreed within 0.13 meV per atom in nine of ten, but about one magnetic run in fifty ended in another state."}, "notes": ["The moments are spins alone, and a site's is that within a sphere whose radius is about 0.4 of its atom's shortest bond.", "A label such as Ca1 counts that element's sites, in the structure's order.", "The polarisation is averaged over about 0.1 eV."], "caution": "Some of these results are doubtful; see the notes after them.", "values": {"magnetic_order": "ferrimagnetic", "kind_of_order_is_decided_in_this_method": true, "net_moment_μB_per_formula_unit": 0.21, "magnetisation_T": 0.003, "site_moments_μB": {"Ca1": 0.1, "Ca5": -0.07, "Ca6": 0.03, "Ca8": -0.03, "Ca9": 0.04}, "spin_polarisation_at_fermi_level_percent": 0, "list_of_orders": [{"order": "weak moments", "energy_meV_per_magnetic_atom": 0}, {"order": "no moments", "energy_meV_per_magnetic_atom": 12.9}]}, "structure": {"cell": {"a": 12.393, "b": 17.209, "c": 10.695, "beta": 122.99}, "sites": [["Ca", "2a", 0, 0, 0], ["Ca", "2a", 0.0091, 0, 0.4079], ["Ca", "2a", 0.309, 0, 0.0621], ["Ca", "2a", 0.3286, 0, 0.7248], ["Ca", "2a", 0.7096, 0, 0.3953], ["Ca", "4b", 0.1028, 0.205, 0.0339], ["Ca", "4b", 0.2651, 0.3704, 0.7074], ["Ca", "4b", 0.311, 0.2999, 0.4064], ["Ca", "4b", 0.3457, 0.3624, 0.0988], ["Ca", "4b", 0.4745, 0.1649, 0.2941], ["Ca", "4b", 0.4898, 0.1729, 0.7121], ["Mg", "2a", 0.4928, 0, 0.5204], ["Mg", "4b", 0.0685, 0.4101, 0.0547], ["Mg", "4b", 0.0466, 0.0918, 0.7223], ["Mg", "4b", 0.1431, 0.1841, 0.5399], ["Mg", "4b", 0.23, 0.0925, 0.35], ["Mg", "4b", 0.3053, 0.1876, 0.8915], ["Al", "2a", 0.6545, 0, 0.8607]], "relaxed_in": "r²SCAN", "starting_structure": "a calculated one from the Alexandria database"}, "ground_state": {"method": "r²SCAN", "program": "dft", "energy_above_hull_meV_per_atom": 59}, "notes_on_the_results": {"notes": ["By their coarse meshes of k-points, the list's energies can be several meV off.", "The crystal's relaxation moved far from the starting structure.", "Spins are opposed in all of the Ca1–Ca5 pairs at 5.43 Å and in all at 6.89 Å. DFT often gives a metal weak moments that the real one lacks, so this one's may not be real.", "This is the lowest state found from two collinear starts. The list's distances and energies, per magnetic atom, are from rougher runs with fewer k-points, on the structure relaxed from parallel spins. With the two compared states relaxed and with the full k-points, the best other state whose large spins aren't parallel, which has no moments, lies 12.0 meV per magnetic atom higher. The atoms that count as magnetic here are 12% of the Ca."]}}